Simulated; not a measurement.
{"formula": "FeAu4", "space_group": "I4/mmm", "property": "optical response and colour of a metal", "method": {"name": "r²SCAN", "program": "dft", "known_error": "In our tests on 21 metals, its reflectance near 633 nm missed the measured one by 4 percentage points in the median, but by 19 to 28 in copper, TiN and AuAl₂, and in an earlier test by 38 in VN."}, "notes": ["The spectrum is that of independent particles, without local fields or spin–orbit coupling. The free electrons' damping isn't calculated, but taken as 0.1 eV. The transitions between bands are smeared by 0.1 eV, and their lifetimes, which would smooth peaks and dips, are left out.", "A reflectance is a flat surface's at normal incidence, and the colour is that of its mirror reflection in daylight. They and ε are means over polarisations. The film is free-standing and has that mean ε, and the sunlight is AM1.5G. The sphere is far smaller than the wavelength, and a value for a range is a mean over photon energy.", "r²SCAN puts the filled d bands of Au too high, so any transitions from them begin too low, in a true metal by some tenths of an eV. These are the figures of the magnetic order that is given, and can change much with that order. The plasma energy and colour can be far off if the moments are false.", "The lowest plasmon is taken as the first energy at which ε₁ rises through zero with an ε₂ under 2, or under 5 if that zero is sharp.", "The remaining notes are on the crystal's structure and ground state.", "r²SCAN puts the magnetic metals Cr, Fe and Co too low in energy beside many of their compounds, so one that has been made can seem unstable, most of all where that element is among its competing phases.", "r²SCAN can give a metal moments that are too large, or that the real one lacks, and can choose the wrong order."], "structure": {"cell": {"a": 2.872, "c": 20.126}, "sites": [["Fe", "2a", 0, 0, 0], ["Au", "4e", 0, 0, 0.1975], ["Au", "4e", 0, 0, 0.4096]], "relaxed_in": "r²SCAN", "starting_structure": "a calculated one from the Alexandria database"}, "values": {"unscreened_plasma_energy_of_free_electrons_eV": 7.19, "least_unscreened_plasma_energy_over_polarisations_eV": 6.47, "polarisation_of_plasmon_and_onset": "across c", "lowest_plasmon_eV": null, "interband_onset_eV": null, "reflectance_percent": {"450 nm": 55, "550 nm": 54, "633 nm": 68, "650 nm": 70}, "permittivity_at_633_nm": {"ε1": -10, "ε2": 11}, "interband_ε2": {"0.5 eV": 42, "0.75 eV": 36, "1 eV": 26, "1.25 eV": 21, "1.5 eV": 13, "2 eV": 9.7, "3 eV": 10, "5 eV": 5.7}, "plasmonic_quality_−ε1/ε2_at_633_nm": 0.95, "colour_CIELAB": {"L*": 80, "a*": 8, "b*": 2, "C*": 9}, "sunlight_absorbed_by_an_opaque_piece_percent": 29, "daylight_through_a_10_nm_film_percent": 36, "width_of_hyperbolic_range_eV": 0.0, "absorption_of_a_small_sphere_in_water_um2_per_um3": {"400 to 700 nm": 22, "700 to 1350 nm": 3.5}, "mean_interband_ε2_from_800_to_2500_nm": 27}, "ground_state": {"method": "r²SCAN", "program": "dft", "energy_above_hull_meV_per_atom": 31, "magnetic_order": "ferromagnetic"}, "notes_on_the_results": {"notes": ["The free electrons' plasma energy is 7.19 eV (7.5 across c and 6.5 along c). The plasmon is given for light polarised across c, where the crystal conducts best. That polarisation's ε₁ first rises through zero at 6.35 eV, but with an ε₂ of 4.3 that is too damped to count as a plasmon. With such a loss a zero counts only if its width is under a fifth of its energy, and this one's width is 5.10 eV. That polarisation has no plasmon up to 24 eV.", "Up to 8 eV, the mean ε₂ of the transitions between bands has a local peak of 13 at 2.7 eV. For light polarised across c, the ε₂ of the transitions between bands is already over 1 at 0.3 eV, the lowest energy that is looked at, so no onset is given.", "The absorption of a small sphere of it in water has no strong, clear peak between 0.5 and 5 eV, but rises to 79 μm² per μm³ by 5 eV. The sphere's plasmon needs ε₁ near −3.5 and a small ε₂.", "From 7.42 eV to 8 eV, the highest that is looked at, ε₁ is negative for one polarisation and positive for another, and that is the widest of several such stretches. But to count as hyperbolic it has to be larger in size than ε₂ in both, and no such range is 0.05 eV wide. Within that stretch it comes nearest at 7.85 eV, where ε is −0.31 + 4.0i across c and 0.31 + 4.1i along c."]}, "run_times": {"this_property": ["r²SCAN single point with independent-particle optics (5 atoms, 1,152 k-points, 81 bands, k·p interpolation between the k-points, spin-polarised): 2.2 min on 4 vCPUs (AMD EPYC)."]}}